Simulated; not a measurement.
{"formula": "Y4Nb2Al3C3", "space_group": "C2/c", "property": "orbital make-up of the electronic states", "method": {"name": "r²SCAN, with Löwdin's projections of the states", "program": "our DFT code", "known_error": "In our tests on 61 crystals, our DFT code and VASP agreed within 0.05 eV on a centre and 1 point on a share nine times in ten, but another choice of orbitals often changes a share by 10 to 60% of itself, and typically moves a centre by 0.1 eV, or by 0.3 for an early metal's d and 0.7 for a metal's p."}, "notes": ["Our DFT code projects the states on free atoms' orbitals, made orthogonal by Löwdin's method, and our own script averages over energy, so counts and shares are approximate.", "A shell's centre is the mean energy of the middle 80% of its filled states, over all its element's atoms, and its marks are the means around their 10% and 90% points. Its count includes its share of the bonds, so a formally empty shell has one too.", "Energies are from the Fermi level, and states are counted down to −17 eV. A shell may have gaps between its marks, so its centre is a mean and needn't be a level. Weight in a distant band can pull a mark far out, and the centre too.", "Densities of states are of both spins, and are converged to about 5%, except beside narrow peaks and in dips. Those at the Fermi level are averaged over about 0.1 eV, so beside a steep edge they take in its tail.", "The rest of the states lies in shells that aren't named, such as most elements' outer s, or in no orbital, as between the atoms. Most metals' empty p shells aren't projected on, so their neighbours' counts and shares take in part of that weight.", "The d shell of Y is wide enough to take in part of the neighbours' states, so its weight in the filled states and at the Fermi level can be too high."], "values": {"filled_shells": {"Y 4d": {"electrons_per_atom": 2.0, "centre_eV": null, "lower_mark_eV": null, "upper_mark_eV": -0.4}, "Nb 4d": {"electrons_per_atom": 4.0, "centre_eV": -2.62, "lower_mark_eV": null, "upper_mark_eV": -0.6}, "Al 3p": {"electrons_per_atom": 2.3, "centre_eV": -2.11, "lower_mark_eV": null, "upper_mark_eV": -0.6}, "C 2p": {"electrons_per_atom": 3.2, "centre_eV": -2.83, "lower_mark_eV": -4.0, "upper_mark_eV": -1.6}}, "states_at_the_fermi_level_per_eV_per_atom": 0.36, "mean_states_per_eV_per_atom_in_ranges_from_the_fermi_level": {"−1.5 to 0 eV": 0.52, "−0.3 to 0 eV": 0.33, "0 to 0.3 eV": 0.41, "0 to 1.5 eV": 0.4}, "shares_at_the_fermi_level_percent": {"Y 4d": 41, "Nb 4d": 26, "Al 3p": 18, "C 2p": 8, "the rest": 7}, "states_at_the_fermi_level_per_eV_per_atom_of_its_element": {"Y 4d": 0.44, "Nb 4d": 0.57, "Al 3p": 0.26, "C 2p": 0.11}}, "structure": {"cell": {"a": 10.378, "b": 6.013, "c": 14.844, "beta": 104.24}, "sites": [["Y", "8f", 0.1181, 0.0741, 0.1002], ["Y", "8f", 0.2102, 0.0896, 0.3999], ["Nb", "8f", 0.0634, 0.4113, 0.927], ["Al", "4e", 0, 0.8353, 0.25], ["Al", "8f", 0.1254, 0.459, 0.2477], ["C", "4c", 0.25, 0.25, 0], ["C", "8f", 0.0735, 0.2791, 0.4999]], "relaxed_in": "r²SCAN", "starting_structure": "a calculated one from the Open Quantum Materials Database"}, "ground_state": {"method": "r²SCAN", "program": "our DFT code", "energy_above_hull_meV_per_atom": 77, "magnetic_order": "none"}, "notes_on_the_results": {"notes": ["Part of Y 4d lies far down, among the s bands, which pull its lower mark down to −7.1 eV, and can pull its centre too, which comes out at −2.22 eV, so neither is given as a value.", "Part of Nb 4d lies far down, among the s bands, which pull its lower mark down to −6.8 eV, so that isn't given as a value.", "Part of Al 3p lies far down, among the s bands, which pull its lower mark down to −5.5 eV, so that isn't given as a value.", "Within 1.5 eV of the Fermi level the density of states, per eV and atom and averaged over about 0.1 eV, is highest (0.93) at −0.90 eV. It stays above half of that from −1.13 to −0.38 eV. Within 1.5 eV of the Fermi level it is lowest (0.26) at +1.00 eV."]}, "run_times": {"this_property": ["Our DFT code, r²SCAN single point with density of states (24 atoms, 7×7×7 k-mesh, 13×13×13 k-mesh for the density of states): 9.8 min on 16 vCPUs (AMD EPYC)."]}}